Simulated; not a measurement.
{"series": "The antiphase boundary on (1 0 0), with the vector 1/3[0 0 1], in C11b conductors", "what_changes": "the conductor", "about": "These values are gathered from the members' own records, and the series may have further members that aren't given here. A pair of members is compared in the methods that have both. The methods disagree on it if two put it in opposite orders, each by more than any stated margin, and it's otherwise too close to tell if one is within that margin. Signs are counted likewise. A percentage is null where the mean size is within the margin. Agreement between methods doesn't show that they're right.", "quantities": [{"quantity": "the specific resistance at 300 K, in fΩ m²", "methods_and_checks": ["Plane-wave DFT, of a sharp fault that r²SCAN relaxed. A resistance is from the Landauer transmission, and leaves out the perfect crystals' ballistic one. We found no usable measurement of the resistance of a boundary or fault in such a compound. On elemental metals' clean boundaries this method missed its lab check, as in earlier studies, since real polycrystals resisted up to several times as much. These energies haven't been compared with measurements."], "members": [{"member": "MoSi2 (C11b)", "note": "In r²SCAN, PBEsol and LAK: a crystal has few channels. ", "r²SCAN": 9.82, "PBEsol": 9.25, "LAK": 10.9}, {"member": "WSi2 (C11b)", "note": "In r²SCAN, PBEsol, LAK and PBEsol+SOC: a crystal has few channels. ", "r²SCAN": 8.26, "PBEsol": 7.44, "LAK": 8.0, "PBEsol+SOC": 8.56}], "agreement": {"margin": 0.8, "all methods": {"on_each_member's_sign": {"agree": 2, "disagree": 0}, "on_each_pair's_order": {"agree": 1, "disagree": 0}}, "PBEsol against r²SCAN": {"on_each_member's_sign": {"agree": 2, "disagree": 0}, "on_each_pair's_order": {"agree": 1, "disagree": 0}, "mean_difference": -0.695, "mean_absolute_difference_as_percent_of_the_mean_size": 7.7, "mean_absolute_difference_in_changes_between_members_as_percent_of_their_mean_size": 16.0}, "LAK against r²SCAN": {"on_each_member's_sign": {"agree": 2, "disagree": 0}, "on_each_pair's_order": {"agree": 1, "disagree": 0}, "mean_difference": 0.41, "mean_absolute_difference_as_percent_of_the_mean_size": 7.4, "mean_absolute_difference_in_changes_between_members_as_percent_of_their_mean_size": 85.9}}}, {"quantity": "the energy, in J/m²", "methods_and_checks": ["Plane-wave DFT, of a sharp fault that r²SCAN relaxed. A resistance is from the Landauer transmission, and leaves out the perfect crystals' ballistic one. We found no usable measurement of the resistance of a boundary or fault in such a compound. On elemental metals' clean boundaries this method missed its lab check, as in earlier studies, since real polycrystals resisted up to several times as much. These energies haven't been compared with measurements."], "members": [{"member": "MoSi2 (C11b)", "note": "In r²SCAN, PBEsol and LAK: a crystal has few channels. ", "r²SCAN": 2.256, "PBEsol": 2.125, "RPBE": 1.978}, {"member": "WSi2 (C11b)", "note": "In r²SCAN, PBEsol, LAK and PBEsol+SOC: a crystal has few channels. ", "r²SCAN": 2.399, "PBEsol": 2.234, "RPBE": 2.092}], "agreement": {"margin": 0.02, "all methods": {"on_each_member's_sign": {"agree": 2, "disagree": 0}, "on_each_pair's_order": {"agree": 1, "disagree": 0}}, "PBEsol against r²SCAN": {"on_each_member's_sign": {"agree": 2, "disagree": 0}, "on_each_pair's_order": {"agree": 1, "disagree": 0}, "mean_difference": -0.148, "mean_absolute_difference_as_percent_of_the_mean_size": 6.4, "mean_absolute_difference_in_changes_between_members_as_percent_of_their_mean_size": 23.8}, "RPBE against r²SCAN": {"on_each_member's_sign": {"agree": 2, "disagree": 0}, "on_each_pair's_order": {"agree": 1, "disagree": 0}, "mean_difference": -0.292, "mean_absolute_difference_as_percent_of_the_mean_size": 12.6, "mean_absolute_difference_in_changes_between_members_as_percent_of_their_mean_size": 20.3}}}]}